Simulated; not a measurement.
{"formula": "Nb14WFe", "space_group": "Cmmm", "property": "relaxed structure and formation energy", "method": {"name": "r²SCAN", "program": "dft", "known_error": "On magnetic metals in our tests, it missed measured formation enthalpies by 0.08 eV per atom and volumes by 2% on average. Its competing phases and elements may have used any of our builds. Put on one zero, their energies agreed within 0.13 meV per atom in nine of ten, but about one magnetic run in fifty ended in another state."}, "notes": ["A learned potential took the relaxation's first steps, and DFT finished it. No distortion of lower symmetry was looked for, except any that an order of spins or orbitals brings, so the crystal may be unstable against one.", "The values with spin–orbit coupling rest on a further run, with no atom moved and the spins started along c. All the others leave it out.", "The hull is built from a list of measured and predicted phases of these elements, in the same method. Most of those were relaxed by a learned potential and then loosely by DFT, which in a few left the potential's cell as it was.", "In our tests the cohesive energies of 22 transition metals missed by 0.4 eV per atom on average, and a compound carries its elements' errors in proportion.", "The states at the Fermi level are averaged over about 0.1 eV.", "A label such as Nb1 counts that element's sites, in the structure's order.", "The formation energy is relative to bcc Nb, bcc W and ferromagnetic bcc Fe.", "Our list of phases has no other structure of this formula, so none was compared.", "r²SCAN puts the magnetic metals Cr, Fe and Co too low in energy beside many of their compounds, so one that has been made can seem unstable, most of all where that element is among its competing phases. In our tests, the formation energies of CoSb, Co₂P, Zr₂Co, HfCo₂, FeGe, FeSi and Cr₃Si lay about 0.1 to 0.2 eV per atom above measured ones, but those of Pt's alloys with Cr or Fe (CrPt₃, FePt, FePt₃ and Fe₃Pt) lay about as far below.", "r²SCAN can give a metal moments that are too large, or that the real one lacks, and can choose the wrong order."], "structure": {"cell": {"a": 6.538, "b": 9.219, "c": 9.276}, "sites": [["Nb", "2a", 0, 0, 0], ["Nb", "2b", 0.5, 0, 0], ["Nb", "4e", 0.25, 0.25, 0], ["Nb", "4f", 0.25, 0.25, 0.5], ["Nb", "8n", 0, 0.25, 0.2514], ["Nb", "8o", 0.25, 0, 0.2617], ["W", "2c", 0.5, 0, 0.5], ["Fe", "2d", 0, 0, 0.5]], "relaxed_in": "r²SCAN", "before_relaxation": {"source": "a guess, made by putting other elements into a known structure and scaling its cell", "space_group": "Cmmm", "cell": {"a": 6.519, "b": 9.226, "c": 9.219}, "sites": [["Nb", "2a", 0, 0, 0], ["Nb", "2b", 0.5, 0, 0], ["Nb", "4e", 0.25, 0.25, 0], ["Nb", "4f", 0.25, 0.25, 0.5], ["Nb", "8n", 0, 0.2508, 0.2482], ["Nb", "8o", 0.2495, 0, 0.2596], ["W", "2c", 0.5, 0, 0.5], ["Fe", "2d", 0, 0, 0.5]]}}, "values": {"formation_energy_eV_per_atom": 0.02, "energy_above_hull_meV_per_atom": 31, "cohesive_energy_eV_per_atom": 6.4, "band_gap_eV": 0.0, "states_at_fermi_level_per_eV_per_atom": 1.12, "unenhanced_sommerfeld_coefficient_mJ_per_K2_per_mol_of_atoms": 2.64, "density_g_per_cm3": 9.15, "volume_Å3_per_atom": 17.47, "magnetic_order": "antiferromagnetic", "kind_of_order_is_decided_in_this_method": true, "net_moment_μB_per_formula_unit": 0.0, "formation_energy_with_spin_orbit_eV_per_atom": 0.022, "band_gap_with_spin_orbit_eV": 0.0, "states_at_fermi_level_with_spin_orbit_per_eV_per_atom": 1.13, "dimensions_of_bonding": 3, "is_polar": false, "nearest_neighbours_Å": {"Nb–Fe": 2.75, "Nb–W": 2.75, "Nb–Nb": 2.83}, "neighbours": {"Nb1 and Nb2": "14 Nb at 2.83 to 3.28 Å", "Nb3": "14 Nb (8 at 2.83 to 2.85 and 6 at 3.27 to 3.35 Å)", "Nb4": "2 Fe at 2.83 Å, 2 W at 2.83 Å and 10 Nb (4 at 2.83, 4 at 3.19 and 2 at 3.27 Å)", "Nb5": "12 Nb (8 at 2.83 to 2.85 and 4 at 3.27 to 3.28 Å), 1 Fe at 3.26 Å and 1 W at 3.26 Å", "Nb6": "1 W at 2.75 Å, 1 Fe at 2.75 Å and 12 Nb at 2.83 to 3.35 Å", "W": "12 Nb (4 at 2.75, 4 at 2.83 and 4 at 3.26 Å) and 2 Fe at 3.27 Å", "Fe": "12 Nb (4 at 2.75, 4 at 2.83 and 4 at 3.26 Å) and 2 W at 3.27 Å"}, "lowest_mixture_of_other_formulas": [{"formula": "Nb", "share_of_atoms": 0.759}, {"formula": "NbW", "space_group": "Fd-3m", "share_of_atoms": 0.125, "formation_energy_eV_per_atom": -0.058, "structure_is_from": "OQMD"}, {"formula": "Nb6Fe7", "space_group": "R-3m", "share_of_atoms": 0.116, "formation_energy_eV_per_atom": -0.033, "structure_is_from": "the Materials Project"}], "energy_above_that_mixture_meV_per_atom": 31}, "run_times": {"relaxation_and_ground_state": ["The learned potential PET-OMat, first guess at the structure, which DFT may not use (16 atoms): 11 s on 4 vCPUs (AMD EPYC).", "r²SCAN single point, 2 runs (16 atoms): 9 s (144 k-points, light settings) and 17 s (32 k-points, spin-polarised) on 4 vCPUs (AMD EPYC).", "r²SCAN single point, 17 runs (spin-polarised): from 7 s (16 atoms, 144 k-points, light settings) to 2.7 min (32 atoms, 384 k-points) on 16 vCPUs, summing to 8.5 min.", "r²SCAN relaxation, 5 runs (spin-polarised): from 30 s (16 atoms, 144 k-points, 6 steps) to 3.0 min (16 atoms, 768 k-points, 6 steps) on 16 vCPUs, summing to 6.8 min.", "r²SCAN single point with band energies (32 atoms, 384 k-points, bands at 102 k-points, spin-polarised): 3.2 min on 16 vCPUs (Intel Xeon).", "r²SCAN single point with density of states (32 atoms, 54 k-points, 432-point k-mesh for the density of states, spin-polarised): 87 s on 16 vCPUs (Intel Xeon).", "r²SCAN+SOC single point with density of states (32 atoms, 54 k-points, 432-point k-mesh for the density of states): 2.8 min on 16 vCPUs (AMD EPYC).", "Together these used 6.1 vCPU-hours."]}}